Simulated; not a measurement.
{"material": "amorphous SiO₂/largely crystalline HfO₂ with an oxide layer of Pm", "family": "dipole layers between amorphous silica and largely crystalline hafnia", "design": {"dopant": "Pm", "codopant": null, "share": 50}, "added_cations_1e14_per_cm2": {"Pm": 7.26}, "method": "Learned potentials made this structure. NEP89 quenched the two films, and PET-MAD relaxed them, and then, with every mass set to 25 u, melted the middle of the stack at 5000 K, held it at 3200 K for 4.5 ps, cooled it to 1400 K in 9 ps and then to 100 K, and relaxed it. r²SCAN in our DFT code at 500 eV (PAW, Γ point, dipole correction) then relaxed it for up to 12 steps, towards 0.12 eV/Å. Atoms tagged 0 stayed where the potentials put them, and those tagged 2 moved as one body. The undoped stacks' and crystalline oxides' values were calculated beforehand in our DFT code, with the same PAW files. A threshold shift is the vacuum step of a blank, which is the same stack with a layer of HfO₂, less this stack's. The learned potential is poor for open 4f shells, so it melted La in place of Pm, and only the DFT relaxation tells the two apart. There Pm is trivalent, with its 4f electrons held in the core, so their levels are left out of the gap.", "check_against_measurements": "This method missed its check: for six elements, differences between mean shifts were 0.32 V off, where 0.25 was allowed and predicting no change gives 0.44. That supports a large change's direction, and not its size. The other quantities are unchecked. No measured shift was compared for Pm.", "limits": "There is no silicon channel, gate metal or fixed charge, and the layer was put at the interface by hand. The potentials have no explicit long-range electrostatics. PET-MAD's energies favour large dipoles more than r²SCAN's do, so it probably exaggerates differences between layers. The slab's free faces can set its gap. The melt's height is fixed by an assumed volume for each oxide, which the added thickness mostly repeats.", "note": "This is one small glass. Its step scatters from glass to glass by 0.6 to 1.2 V, depending on the layer, so only the mean of many is a prediction. A state's shares are as our DFT code divides it among the atoms, and another division would give other shares.", "caution": "Some of these results are doubtful; see the notes after them.", "zero_of_the_shifts": "The blank only adds HfO₂ to HfO₂, which should shift nothing, yet its vacuum step lies 0.26 ± 0.05 V from that of the stack with no layer, for an unknown cause. So the zero of these shifts is unsure by about that much, and those from the blank were mostly more negative than the measured ones.", "threshold_shift_of_all_cells_V": {"mean": -0.532, "standard_error": 0.08, "cells": 127, "mean_from_the_stack_with_no_layer": -0.267}, "r2SCAN": {"vacuum_step_hafnia_less_silica_eV": 0.3, "slab_gap_eV": 3.678, "highest_filled_state_shares": {"O": 0.96, "Si": 0.0, "Hf": 0.04, "Pm": 0.0}, "lowest_empty_state_shares": {"O": 0.66, "Si": 0.3, "Hf": 0.0, "Pm": 0.04}, "threshold_shift_V": -1.184, "largest_force_left_eV_per_angstrom": 0.066, "dopants": {"Pm": {"effective_coordination_number": 5.07, "oxygen_bond_angstrom": 2.341, "share_of_its_oxygens_on_Si": 0.39, "share_of_its_oxygens_on_Hf": 0.65}}, "Si_O_Si_bridges": 43, "oxygens_on_one_Si": 10, "O_O_bonds": 0}, "structure_from_the_learned_potentials": {"cell_angstrom": [10.5, 10.5, 29.0], "elements": "O Si O O O O Si O O O Si O O Si O O Si Si Si O O Si O O O Si Si O Si O O O Si O O Si Si O O Si O Si O Si O O O O Si Si O O Si O O Si O O Si O O O O O O O Si O O O Si O O O Hf O O O O O Hf O O Hf O O Hf O O O Hf O O O Hf O O O Hf O Hf O O O O O O O O O O O Hf O O Hf Hf Hf O O Hf O O Hf Hf Hf Hf Hf Hf Hf O O O Hf Hf Hf O O O O O O Hf O O O O O Pm O Pm Pm Pm O Pm O O O Pm O O Pm O Pm", "tags": "01001000101100110111010010110011010010011000100000010010000101110110111111221222111211221221211221211122211212222211212222212122211111112111121211111111111111111111", "positions_angstrom": [[7.891, 5.193, 6.212], [8.428, 2.094, 11.196], [6.822, 0.282, 7.942], [1.609, 0.13, 7.893], [1.691, 2.243, 10.085], [0.536, 1.276, 5.771], [8.693, 3.921, 6.877], [8.406, 7.182, 7.914], [3.596, 9.012, 11.482], [0.491, 7.145, 7.806], [8.658, 4.886, 9.919], [7.84, 1.778, 9.724], [2.058, 3.404, 5.263], [9.74, 7.282, 8.852], [9.768, 6.124, 10.007], [6.654, 8.38, 9.773], [4.563, 2.6, 8.151], [2.155, 8.485, 11.041], [1.619, 8.468, 13.886], [7.237, 5.638, 10.126], [5.439, 8.671, 7.646], [10.167, 10.23, 10.207], [3.94, 5.146, 5.124], [1.858, 6.798, 5.533], [2.592, 4.924, 9.514], [4.308, 0.776, 5.822], [6.616, 6.296, 13.445], [1.173, 9.816, 10.753], [6.03, 9.64, 8.796], [7.02, 7.79, 5.74], [5.612, 10.119, 12.76], [3.75, 1.117, 11.872], [7.302, 1.797, 8.208], [9.654, 8.787, 9.609], [4.41, 7.724, 5.378], [0.564, 7.515, 6.21], [6.214, 6.92, 10.409], [9.622, 7.086, 5.582], [4.414, 2.258, 5.074], [2.803, 3.518, 10.324], [7.424, 2.185, 12.419], [1.221, 1.483, 8.695], [6.127, 2.892, 8.249], [3.434, 6.524, 5.86], [5.877, 4.876, 13.755], [3.928, 3.719, 7.197], [5.436, 10.142, 5.465], [4.317, 1.161, 7.414], [8.194, 6.815, 6.333], [3.628, 3.622, 5.608], [8.135, 2.38, 6.924], [1.518, 7.711, 12.348], [0.884, 2.815, 6.192], [3.536, 6.479, 7.47], [10.239, 0.914, 9.08], [1.424, 10.497, 6.271], [8.848, 4.271, 8.437], [2.868, 0.084, 5.534], [5.616, 8.594, 6.029], [9.054, 3.68, 10.974], [0.703, 9.109, 5.952], [6.106, 6.99, 12.025], [2.894, 3.682, 11.897], [5.175, 10.425, 9.945], [10.112, 3.799, 6.103], [4.091, 2.787, 9.662], [3.318, 6.336, 9.092], [1.507, 2.741, 7.708], [4.78, 6.454, 9.782], [9.504, 0.741, 11.404], [4.615, 10.3, 11.519], [2.348, 7.502, 9.764], [3.374, 5.653, 16.341], [10.286, 8.508, 19.568], [10.101, 0.63, 22.397], [8.353, 10.014, 22.11], [7.885, 3.984, 16.456], [6.601, 9.692, 23.922], [8.352, 7.291, 21.918], [8.348, 2.041, 21.91], [1.056, 3.159, 15.543], [6.764, 3.429, 19.757], [8.167, 6.402, 18.014], [4.85, 8.545, 23.499], [10.073, 6.077, 20.232], [8.132, 1.274, 18.08], [1.35, 8.547, 23.503], [1.349, 4.768, 22.112], [1.524, 0.726, 18.304], [4.85, 10.015, 22.107], [8.35, 3.292, 23.496], [1.849, 8.438, 17.642], [8.351, 4.766, 22.11], [7.908, 9.103, 18.926], [8.441, 7.345, 19.754], [3.101, 2.0, 23.866], [3.105, 7.251, 23.875], [1.458, 10.026, 13.683], [6.6, 5.88, 22.401], [3.09, 0.791, 20.276], [6.537, 10.342, 18.29], [2.977, 8.57, 19.966], [4.848, 4.767, 22.111], [6.597, 7.252, 23.87], [6.599, 2.0, 23.864], [3.102, 6.029, 20.221], [0.324, 3.344, 13.63], [4.846, 7.292, 21.915], [4.785, 3.524, 17.741], [4.848, 2.041, 21.91], [10.097, 1.998, 23.869], [1.35, 10.016, 22.11], [3.1, 0.63, 22.395], [1.347, 7.294, 21.92], [10.166, 1.957, 16.152], [3.926, 2.021, 16.468], [8.352, 8.544, 23.501], [1.872, 6.873, 16.258], [3.099, 9.693, 23.922], [1.347, 2.043, 21.913], [4.849, 3.292, 23.496], [10.102, 9.691, 23.926], [10.098, 7.249, 23.878], [3.225, 4.804, 18.319], [10.1, 5.882, 22.404], [1.402, 2.071, 19.788], [1.348, 3.294, 23.498], [6.602, 0.629, 22.395], [3.099, 5.882, 22.403], [3.181, 10.006, 18.506], [6.601, 6.63, 20.335], [6.568, 0.877, 20.234], [4.775, 1.086, 18.314], [8.353, 2.225, 19.843], [4.748, 7.36, 19.826], [5.009, 2.452, 19.789], [6.599, 4.44, 23.924], [10.135, 3.205, 19.395], [2.211, 3.202, 17.273], [3.084, 3.349, 19.82], [4.84, 6.074, 18.358], [10.099, 4.439, 23.926], [1.358, 7.321, 19.72], [3.098, 4.44, 23.926], [1.409, 5.936, 18.156], [6.76, 10.296, 16.307], [5.064, 8.933, 18.539], [0.563, 5.171, 15.698], [10.041, 10.129, 18.056], [10.092, 0.842, 20.248], [9.681, 4.814, 17.802], [10.335, 5.592, 13.364], [1.559, 1.54, 12.632], [6.227, 7.234, 14.735], [7.883, 1.931, 15.633], [8.227, 6.059, 13.355], [2.939, 8.015, 14.749], [2.715, 2.3, 14.76], [5.083, 9.323, 14.889], [5.448, 2.193, 15.197], [3.621, 0.017, 16.453], [6.11, 5.42, 16.529], [0.508, 7.598, 14.722], [5.123, 2.845, 12.974]]}, "structure_after_r2SCAN": {"cell_angstrom": [10.5, 10.5, 29.0], "elements": "O Si O O O O Si O O O Si O O Si O O Si Si Si O O Si O O O Si Si O Si O O O Si O O Si Si O O Si O Si O Si O O O O Si Si O O Si O O Si O O Si O O O O O O O Si O O O Si O O O Hf O O O O O Hf O O Hf O O Hf O O O Hf O O O Hf O O O Hf O Hf O O O O O O O O O O O Hf O O Hf Hf Hf O O Hf O O Hf Hf Hf Hf Hf Hf Hf O O O Hf Hf Hf O O O O O O Hf O O O O O Pm O Pm Pm Pm O Pm O O O Pm O O Pm O Pm", "tags": "01001000101100110111010010110011010010011000100000010010000101110110111111221222111211221221211221211122211212222211212222212122211111112111121211111111111111111111", "positions_angstrom": [[7.891, 5.193, 6.212], [8.45, 2.091, 11.2], [6.822, 0.282, 7.942], [1.609, 0.13, 7.893], [1.677, 2.261, 10.077], [0.536, 1.276, 5.771], [8.693, 3.921, 6.877], [8.406, 7.182, 7.914], [3.564, 9.003, 11.379], [0.491, 7.145, 7.806], [8.628, 4.898, 9.907], [7.821, 1.779, 9.735], [2.058, 3.404, 5.263], [9.74, 7.282, 8.852], [9.759, 6.117, 10.0], [6.662, 8.399, 9.756], [4.563, 2.6, 8.151], [2.144, 8.518, 10.847], [1.553, 8.313, 13.563], [7.206, 5.65, 10.035], [5.439, 8.671, 7.646], [10.157, 10.25, 10.135], [3.94, 5.146, 5.124], [1.858, 6.798, 5.533], [2.557, 4.957, 9.503], [4.308, 0.776, 5.822], [6.739, 6.174, 13.253], [1.211, 9.89, 10.583], [6.03, 9.64, 8.796], [7.02, 7.79, 5.74], [5.671, 9.989, 12.578], [3.784, 1.089, 11.774], [7.302, 1.797, 8.208], [9.65, 8.789, 9.586], [4.41, 7.724, 5.378], [0.564, 7.515, 6.21], [6.204, 6.934, 10.363], [9.622, 7.086, 5.582], [4.414, 2.258, 5.074], [2.792, 3.548, 10.308], [7.477, 2.11, 12.454], [1.221, 1.483, 8.695], [6.127, 2.892, 8.249], [3.434, 6.524, 5.86], [6.005, 4.751, 13.51], [3.928, 3.719, 7.197], [5.436, 10.142, 5.465], [4.317, 1.161, 7.414], [8.194, 6.815, 6.333], [3.628, 3.622, 5.608], [8.135, 2.38, 6.924], [1.432, 7.628, 12.006], [0.884, 2.815, 6.192], [3.536, 6.479, 7.47], [10.21, 0.941, 9.007], [1.424, 10.497, 6.271], [8.848, 4.271, 8.437], [2.868, 0.084, 5.534], [5.616, 8.594, 6.029], [9.01, 3.694, 10.956], [0.703, 9.109, 5.952], [6.097, 7.001, 11.966], [2.967, 3.718, 11.858], [5.13, 10.441, 9.862], [10.112, 3.799, 6.103], [4.074, 2.811, 9.643], [3.316, 6.347, 9.066], [1.507, 2.741, 7.708], [4.768, 6.461, 9.757], [9.534, 0.738, 11.345], [4.615, 10.263, 11.431], [2.376, 7.595, 9.552], [3.237, 5.2, 15.687], [10.301, 8.282, 18.892], [10.136, 0.399, 21.698], [8.388, 9.783, 21.412], [8.063, 3.657, 15.996], [6.636, 9.461, 23.223], [8.387, 7.059, 21.22], [8.384, 1.81, 21.212], [1.021, 2.928, 15.114], [6.839, 3.22, 19.092], [8.109, 6.138, 17.379], [4.885, 8.314, 22.801], [10.071, 5.848, 19.519], [8.221, 1.004, 17.407], [1.385, 8.315, 22.804], [1.385, 4.537, 21.414], [1.56, 0.452, 17.62], [4.885, 9.784, 21.409], [8.385, 3.061, 22.798], [1.902, 8.16, 17.079], [8.386, 4.534, 21.412], [7.957, 8.86, 18.178], [8.458, 7.137, 19.075], [3.137, 1.768, 23.168], [3.14, 7.02, 23.176], [1.292, 9.861, 13.432], [6.636, 5.648, 21.703], [3.102, 0.558, 19.588], [6.589, 10.134, 17.648], [3.041, 8.354, 19.357], [4.883, 4.536, 21.413], [6.632, 7.02, 23.171], [6.635, 1.769, 23.166], [3.153, 5.813, 19.546], [0.381, 3.162, 13.166], [4.882, 7.061, 21.216], [4.81, 3.323, 17.222], [4.883, 1.81, 21.212], [10.132, 1.767, 23.171], [1.385, 9.785, 21.411], [3.135, 0.399, 21.697], [1.382, 7.063, 21.222], [10.222, 1.546, 15.448], [3.946, 1.794, 15.981], [8.387, 8.313, 22.802], [1.875, 6.565, 15.735], [3.134, 9.461, 23.224], [1.382, 1.812, 21.214], [4.884, 3.061, 22.798], [10.137, 9.46, 23.227], [10.133, 7.018, 23.18], [3.247, 4.584, 17.757], [10.135, 5.651, 21.706], [1.484, 1.873, 19.047], [1.384, 3.063, 22.8], [6.637, 0.398, 21.696], [3.134, 5.651, 21.705], [3.206, 9.758, 17.886], [6.619, 6.393, 19.638], [6.635, 0.658, 19.545], [4.805, 0.866, 17.708], [8.422, 2.007, 19.156], [4.792, 7.146, 19.132], [5.08, 2.258, 19.156], [6.635, 4.209, 23.226], [10.176, 2.983, 18.706], [2.144, 2.889, 16.885], [3.154, 3.136, 19.264], [4.789, 5.93, 17.607], [10.135, 4.208, 23.228], [1.392, 7.142, 19.065], [3.133, 4.209, 23.228], [1.416, 5.677, 17.583], [6.75, 10.163, 15.659], [5.112, 8.726, 17.857], [0.443, 4.92, 15.237], [10.049, 9.976, 17.472], [10.123, 0.617, 19.536], [9.72, 4.674, 17.292], [10.378, 5.398, 13.005], [1.604, 1.34, 12.436], [6.385, 7.004, 14.609], [7.917, 1.673, 15.051], [8.312, 5.954, 12.965], [2.926, 7.827, 14.303], [2.732, 2.156, 14.323], [5.14, 8.976, 14.527], [5.507, 2.169, 14.833], [3.697, -0.21, 15.822], [6.284, 5.036, 16.11], [0.477, 7.34, 14.321], [5.041, 2.853, 12.801]]}, "notes_on_the_results": {"known_limit": "Where our DFT code holds a lanthanide's 4f shell in the core, it uses pslibrary's PAW files with an added f projector. That projector was set by agreement with VASP, so a repeat in VASP isn't wholly independent. "}, "run_times": ["melt and quench of 2 cells with the learned potential PET-MAD, 64 runs (164 atoms): 2,072 to 5,028 s each on 4 vCPUs (AMD EPYC, Intel Xeon).", "r²SCAN relaxation in our DFT code, 128 runs (164 atoms): 156 to 1,005 s each on 16 vCPUs (AMD EPYC, Intel Xeon).", "HSE06 single point in our DFT code, 4 runs (164 atoms): 430 to 716 s each on 16 vCPUs (AMD EPYC, Intel Xeon)."]}